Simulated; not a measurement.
{"formula": "Sr2Au4InGa3", "space_group": "P-4m2", "property": "plasma frequency and Fermi velocity", "method": {"name": "r²SCAN", "program": "The DFT code and BoltzTraP2 26.3.1", "known_error": "In our tests on 28 metals, its plasma frequencies missed the measured ones by 13% in the median and were mostly too high, most of all in the magnets Fe and FeSn, at 1.7 and 2.6 times the measured."}, "notes": ["BoltzTraP2 interpolated the bands from 234 irreducible k-points. The sums over the Fermi surface are at 300 K, without spin–orbit coupling. The plasma frequency is Drude's, unscreened. All electrons are taken to have one mean free path λ, which isn't calculated. Correlations that make electrons heavier are left out."], "values": {"plasma_frequency_eV": 5.11, "rms_fermi_velocity_1e5_m_per_s": 7.47, "resistivity_times_mean_free_path_1e-16_ohm_m2": 14.6, "lowest_plasma_frequency_eV": 3.55, "highest_plasma_frequency_eV": 5.73, "resistivity_times_mean_free_path_along_best_axis_1e-16_ohm_m2": 11.4, "resistivity_times_mean_free_path_along_worst_axis_1e-16_ohm_m2": 33.6}, "structure": {"cell": {"a": 4.518, "c": 10.877}, "sites": [["Sr", "2g", 0, 0.5, 0.2421], ["Au", "1a", 0, 0, 0], ["Au", "1b", 0.5, 0.5, 0], ["Au", "2g", 0, 0.5, 0.6442], ["In", "1c", 0.5, 0.5, 0.5], ["Ga", "1d", 0, 0, 0.5], ["Ga", "2g", 0, 0.5, 0.8793]], "relaxed_in": "r²SCAN", "starting_structure": "a calculated one from the Alexandria database"}, "ground_state": {"method": "r²SCAN", "program": "dft", "energy_above_hull_meV_per_atom": 6, "magnetic_order": "none"}, "notes_on_the_results": {"notes": ["The plasma frequency is 5.73 eV in the ab plane and 3.55 along c, with a root mean square of 5.11. On their own k-mesh, these sums have 0.40 states per eV and atom at the Fermi level.", "The resistivity times λ is 11.4 × 10⁻¹⁶ Ω m² in the ab plane and 33.6 along c, with a harmonic mean of 14.6."]}, "run_times": {"this_property": ["r²SCAN single point with band energies (10 atoms, 196 k-points, bands at 42 k-points): 36 s on 4 vCPUs (AMD EPYC).", "r²SCAN single point with band energies, 4 runs (10 atoms, 196 k-points): from 14 s (bands at 105 k-points) to 39 s (bands at 320 k-points) on 16 vCPUs (AMD EPYC), summing to 1.7 min.", "BoltzTraP2, band interpolation and Boltzmann transport, 3 runs (10 atoms): from 6 s (7 bands, 42 irreducible k-points) to 10 s (8 bands, 234 irreducible k-points) on 4 vCPUs (Intel Xeon), summing to 24 s.", "Together these used 31 vCPU-minutes."]}}